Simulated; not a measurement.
{"formula": "NaSrCuS2", "space_group": "P2/c", "property": "Bader charges", "method": {"name": "r²SCAN, with Bader's analysis of the density", "program": "our DFT code", "known_error": "In our tests on over 100 crystals, our DFT code's and VASP's mean charges of an element differed by 0.01 e in the median, and by about 0.3 e at most, in perchlorates, where our DFT code's match a calculation with all the electrons."}, "notes": ["A Bader charge is not an oxidation state: in a salt it's usually smaller, and in an alloy it also counts how the atoms share the space.", "Our own script averages the atoms' charges, and gives any maximum of the density on a bond between two like atoms of a non-metal or metalloid to those atoms.", "The remaining notes are on the crystal's structure and ground state.", "r²SCAN puts Cu's and Ag's filled d levels too high, so such a compound's gap is typically 0.6 to 1.1 eV too narrow, and can close."], "structure": {"cell": {"a": 6.883, "b": 4.595, "c": 7.626, "beta": 103.11}, "sites": [["Na", "2e", 0, 0.4705, 0.25], ["Sr", "2f", 0.5, 0.7709, 0.25], ["Cu", "2a", 0, 0, 0], ["S", "4g", 0.2633, 0.2593, 0.0394]], "relaxed_in": "r²SCAN", "starting_structure": "a calculated one from the Alexandria database"}, "values": {"mean_charges_e": {"Na": 0.84, "Sr": 1.56, "Cu": 0.22, "S": -1.31}, "mean_basin_volumes_Å3": {"Na": 9.1, "Sr": 19.5, "Cu": 20.6, "S": 34.1}}, "ground_state": {"method": "r²SCAN", "program": "our DFT code", "energy_above_hull_meV_per_atom": 61, "magnetic_order": "none"}, "run_times": {"this_property": ["Our DFT code, r²SCAN single point with Bader charges (10 atoms, 168 k-points): 40 s on 4 vCPUs (Intel Xeon)."]}}